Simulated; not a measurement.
{"step": "H2* + F* → HF* + H*", "face": "RuAl(110)", "about": "Part of a network of reactions for the thermal atomic layer deposition of RuAl on itself. The slab was cut from the crystal at rev-vdW-DF2's lattice (a = 2.993 Å), and is 6.3 Å thick, with its lowest 50% of atoms held and Al and Ru outermost. In rev-vdW-DF2 its surface energy is 42% above that of the lowest face that was tried, (100), at chemical potentials midway between those of the film's equilibria with its two neighbouring solids. In rev-vdW-DF2's tests of this slab with Cl, CO and an adatom, a finer k-mesh than the energies' moved an energy of adsorption by up to 0.007 eV (0.4%), a wider cell (where the site was the same) by 0.01 eV (0.6%), and more held layers by 0.05 eV (2.7%), where the percentages are of those energies' mean size. The clean slab has no moment in rev-vdW-DF2, but r²SCAN+rVV10 has a magnetic state that is 1 meV an atom lower, which isn't used.", "method": "Plane-wave PAW DFT in our DFT code. rev-vdW-DF2 made the structures and vibrations, from starts that learned potentials proposed, and r²SCAN+rVV10, optB88-vdW and RPBE are single points on those structures. optB88-vdW is close kin to rev-vdW-DF2, so their agreement shows little, and RPBE has no dispersion, so it binds large fragments too weakly. A star marks what is adsorbed. Each fragment is alone in its cell on a clean face, where a film that grows is crowded and rough. Energies are electronic, with no zero-point energy unless they say so. The slab is Al32Ru32, with its lowest 32 atoms held, in a cell of 1.01 nm² by 22.5 Å, with a dipole correction. Its k-mesh is 2×2 shifted for structures and 3×3 for energies, which are extrapolated from a Gaussian smearing of 0.2 eV. Each energy had a search for lower electronic states. rev-vdW-DF2's also tested for a magnet, and the other methods have spin only where it found one. Wavenumbers are with the slab held still, so by the reduced mass the stretch of a bond to one of its atoms is too low, by up to about half where that atom is much the lighter. Reactants and products are each at their lowest found, and apart, from runs that aren't among those timed here. For a metal complex that any cycle doses, a whole silane, H2, O2, O3 and N2O, that is only among the forms in which it lands from the gas. Atoms count as bonded within 1.22 times the sum of their covalent radii plus 0.1 Å, and hollows of different stacking aren't told apart.", "search": "The learned potential PET-MAD began 36 scans and 80 guesses with the bonds half made, and refined the lowest. Another learned potential climbed from 32 copies of the lowest tops. DFT tried 2 of the lowest paths, and a lower one may exist. Moves between sites and conformers are taken to be faster than the step. One calculator jumped between all these structures, which is the likely cause of any warning on its trajectory's energy.", "known_errors": ["Against 15 barriers of small molecules on Ru, Rh, Ir and NiAl, derived from measurements (three are those of functionals that match molecular beams, one of them RPBE), the mean absolute error was 0.41 eV (46% of the mean size) in rev-vdW-DF2, 0.50 (55%) in r²SCAN+rVV10, 0.35 (39%) in optB88-vdW and 0.16 (18%) in RPBE. On average rev-vdW-DF2 put the 7 from the gas 0.56 eV (77%) too low, the 5 splittings on the surface 0.29 eV (31%) too low and the 3 recombinations 0.28 eV (22%) too high. In rev-vdW-DF2, 29 differences between them of over 0.2 eV (0.87 on average) were 58% off, and 86% had the right sign. So rev-vdW-DF2 missed our pass mark (0.2 eV and 25%, with differences under 50% off and 85% right in sign). RPBE met it. Trends between faces are barely tested. No measured case had a halogen, a precursor or a large ligand, or was on Mo or a silicide.", "A random 162 steps were searched again on PET-MAD alone, about three times as hard and from another seed. In rev-vdW-DF2 its top was over 0.1 eV lower (about 14% of a typical barrier) in 24, and that much higher in 11. Only 10 of the lower ones were converged saddles that lead to the products, and those were at most 0.5 eV lower.", "As a test of the program alone, VASP made r²SCAN+rVV10 single points on the same structures for 1099 steps of smaller fragments without spin. Its barriers differed from our DFT code's by a mean 0.004 eV (0.6% of their mean size), and by at most 0.03."], "outcome": "The top is a saddle that was converged on DFT's forces, with a negative curvature along its mode. DFT relaxations from its two sides gave the structures before and after it. Those could stop at 0.05 eV/Å, so either may be a shelf and no true minimum. It's the highest point of a path of several stages, not all of which DFT followed. The saddle's mode hardly changes the reacting H–H or H–F distance, so it's mainly another motion, such as a turn, a slide or an approach to the slab. An earlier saddle, 0.23 eV lower in rev-vdW-DF2, changes how the reactants are bound, and this top is from a further search that began beyond it.", "top_above_the_reactants_eV": {"rev-vdW-DF2": 1.01, "r²SCAN+rVV10": 1.13, "optB88-vdW": 1.05, "RPBE": 0.77, "range": "0.36 eV, 36% of their mean size (0.12 eV without RPBE)"}, "reaction_energy_eV": {"rev-vdW-DF2": 0.74, "r²SCAN+rVV10": 0.71, "optB88-vdW": 0.8, "RPBE": 0.48, "range": "0.32 eV, 47% of their mean size (0.09 eV without RPBE)", "signs": "agree"}, "rates": {"about": "By transition-state theory, at kT/h over the highest in free energy of the top and the two sides, with no tunnelling, diffusion or count of equivalent paths. Where two fragments meet, a constant is per site, and is to be multiplied by both coverages. The adsorbate's atoms vibrate harmonically on a rigid slab, with imaginary modes and those under 50 cm⁻¹ raised to that, which understates the entropy of what is loosely bound.", "°C": [200, 300, 400], "forward": {"rev-vdW-DF2_zero_point_change_to_the_top_eV": 0.05, "rev-vdW-DF2_prefactor_over_the_top_at_300_°C_per_s": "8.7e+12", "log10_rate_constant_per_s": {"rev-vdW-DF2": [1.6, 3.6, 5.0], "r²SCAN+rVV10": [0.4, 2.6, 4.2], "optB88-vdW": [1.2, 3.3, 4.7], "RPBE": [4.2, 5.7, 6.8], "range": [3.8, 3.1, 2.6], "range_without_RPBE": [1.2, 1.0, 0.8]}}, "backward": {"rev-vdW-DF2_zero_point_change_to_the_top_eV": 0.0, "rev-vdW-DF2_prefactor_over_the_top_at_300_°C_per_s": "1.9e+12", "log10_rate_constant_per_s": {"rev-vdW-DF2": [9.4, 9.9, 10.2], "r²SCAN+rVV10": [7.8, 8.6, 9.2], "optB88-vdW": [9.6, 10.1, 10.4], "RPBE": [9.2, 9.7, 10.1], "range": [1.8, 1.5, 1.2], "range_without_RPBE": [1.8, 1.5, 1.2]}}}, "in_rev-vdW-DF2": {"apart": {"H2*": "H to 1 Ru (×2)", "F*": "F to 2 Al", "HF*": "no bond to the slab", "H*": "H to 2 Ru"}, "along_the_path": {"before": {"eV_against_the_top_on_the_structures_mesh": -1.02, "parting_H1–H2_Å": 0.96, "forming_H2–F3_Å": 3.08, "bonded": "H to 1 Ru (×2); F to 1 Al"}, "top": {"eV_against_the_top_on_the_structures_mesh": 0.0, "parting_H1–H2_Å": 1.62, "forming_H2–F3_Å": 0.97, "bonded": "H to 1 Ru"}, "after": {"eV_against_the_top_on_the_structures_mesh": -0.12, "parting_H1–H2_Å": 1.53, "forming_H2–F3_Å": 0.99, "bonded": "H to 1 Ru"}}, "at_the_top": {"bonds_to_the_slab_Å": {"H1–Ru(s)": [1.66]}, "own_bonds_Å": {"H2–F3": 0.97}, "bader_charge_e": -0.36, "bader_charges_e": {"H1": -0.25, "H2": 0.65, "F3": -0.76}, "work_function_eV": {"clean": 4.91, "with_it": 5.26}, "d_band_centre_of_the_bonded_atoms_when_clean_eV": -0.83, "largest_move_of_a_slab_atom_Å": 0.05, "wavenumbers_cm-1": "33i 48 105 217 439 553 649 1769 3137", "structure_Å": "H1 0.00 0.00 1.59; H2 1.46 0.38 2.19; F3 2.31 0.52 2.63; Ru(s) 0.34 -0.06 -0.03"}}, "run_times": ["a search for a fragment's poses with the learned potential PET-MAD (66 atoms): 217 s on 16 vCPUs (Intel Xeon).", "a search for a step's saddles with the learned potential PET-MAD, 2 runs (67 atoms): 2,794 to 3,947 s each on 16 vCPUs (Intel Xeon).", "rev-vdW-DF2 search for a saddle and its ends in our DFT code, with the learned potential PET-MAD choosing the steps, 2 runs (67 atoms): 2,151 to 4,647 s each on 16 vCPUs (AMD EPYC, Intel Xeon).", "rev-vdW-DF2 relaxation of a slab in our DFT code (64 atoms): 22 s on 16 vCPUs (AMD EPYC).", "rev-vdW-DF2 single point on a slab in our DFT code, with a search for lower electronic states, 3 runs (64 to 67 atoms): 40 to 566 s each on 16 vCPUs (Intel Xeon).", "r²SCAN+rVV10 single point on a slab in our DFT code, with a search for lower electronic states, 2 runs (64 to 67 atoms): 60 to 259 s each on 16 vCPUs (AMD EPYC, Intel Xeon).", "optB88-vdW single point on a slab in our DFT code, with a search for lower electronic states, 2 runs (64 to 67 atoms): 30 to 61 s each on 16 vCPUs (AMD EPYC, Intel Xeon).", "RPBE single point on a slab in our DFT code, with a search for lower electronic states, 2 runs (64 to 67 atoms): 22 to 31 s each on 16 vCPUs (Intel Xeon).", "searches for saddles and their ends with a learned potential, and not DFT (67 atoms): 17 s on one shared H100.", "rev-vdW-DF2 force constants of an adsorbate by finite differences in our DFT code (67 atoms): 149 s on 16 vCPUs (AMD EPYC)."]}